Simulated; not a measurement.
{"formula": "In2GaF5", "space_group": "C2/c", "property": "point defect", "of": {"defect": "F vacancy", "site": ["F", "8f", 0.062, 0.3107, 0.1622]}, "method": {"name": "DD-RSH-CAM supercell at one k-point, with the atoms held where r²SCAN+rVV10 left them after a search in PBEsol, and corrected for its size", "program": "VASP 6.6.1, with our DFT code for the band gap and the permittivities, and pydefect 0.10.1 for the correction", "known_error": "Seven anion vacancies' levels were 0.2 eV from measured ones on average."}, "notes": ["In our tests on seven alkali halides, DD-RSH-CAM's gap was within 0.45 eV of the measured one in five, and 0.8 and 1.3 eV too wide in the two fluorides. So this gap may be too wide, and levels may lie nearer one edge or both than is given.", "The remaining notes are on the crystal's structure and ground state.", "The gap of a halide in r²SCAN+rVV10 is typically 25 to 35% too narrow, by our tests."], "caution": "Some of these results are doubtful; see the notes after them.", "structure": {"cell": {"a": 17.785, "b": 4.967, "c": 7.229, "beta": 123.61}, "sites": [["In", "8f", 0.1591, 0.5361, 0.5122], ["Ga", "4a", 0, 0, 0], ["F", "4e", 0, 0.8447, 0.25], ["F", "8f", 0.062, 0.3107, 0.1622], ["F", "8f", 0.111, 0.1574, 0.6039]], "relaxed_in": "r²SCAN+rVV10", "starting_structure": "a calculated one from the Alexandria database"}, "values": {"host_band_gap_eV": 3.66, "stable_charges": [1, -1], "transition_levels": [{"charges": "+1/-1", "above_valence_band_eV": 2.63, "below_conduction_band_eV": 1.02}]}, "ground_state": {"method": "r²SCAN+rVV10", "program": "our DFT code", "energy_above_hull_meV_per_atom": 35, "magnetic_order": "none"}, "notes_on_the_results": {"notes": ["Charges from +1 to −1 were calculated, in a supercell of 80 atoms whose images lie 10.8 Å apart. There, at one mean-value k-point, away from Γ, VASP relaxed seven defect structures with PBEsol, and then, with r²SCAN+rVV10, the best at each charge that the defect held. A relaxation stops, often at its first step in the second functional, once it is predicted to gain under 4 meV more in the first or 8 meV in the second, and that gain is counted. One that runs out of steps may have up to 50 meV left. The size correction (after Kumagai and Oba) uses a static permittivity of 12 to 40 by axis. Of three sites it is on the one that is lowest at a charge of +1, by 0.03 and 0.46 eV in PBEsol. Its other charges were started only there, and on another site its levels may differ.", "VASP then ran DD-RSH-CAM on three of the defect's structures and on the perfect cell, with the atoms held. Those are the states that were stable in r²SCAN or might become so, and the hybrid hasn't tested any other charge. The valence-band top is the perfect cell's highest level, moved by r²SCAN's step from its k-point to the true top, and the gap of 3.7 eV is DD-RSH-CAM's by our DFT code. DD-RSH-CAM's share of exact exchange falls from 100% at short range to 26% at long range, which is the inverse of the crystal's electronic permittivity, and is half way between at 0.4 Å.", "As the Fermi level rises through the gap, the defect's charge goes from +1 to −1. (+1/−1) lies 2.63 eV above the valence-band top and 1.02 eV below the conduction-band bottom. It takes more than one electron at once (negative U), and there the charge 0 lies 0.39 eV higher.", "Counting from the valence-band top, the study from r²SCAN+rVV10's energies, in HSE06's gap of 2.9 eV, has (+1/−1) at 1.84 eV. That puts (+1/−1) 1.07 eV below HSE06's conduction-band bottom.", "At a charge of +1, its nearest Ga (at first 1.88 Å away) moves about 0.4 Å outwards. At a charge of −1, its nearest Ga (at first 1.88 Å away) moves about 0.45 Å inwards.", "At a charge of 0, DD-RSH-CAM leaves a force of 0.8 eV/Å, net of any in the perfect cell, on an atom of a localised state that misses being stable by 0.39 eV, so that state might gain up to some tenths of an eV by relaxing.", "The remaining notes are on the crystal's structure and ground state.", "The crystal's relaxation moved far from the starting structure."]}, "run_times": {"this_property": ["Our DFT code, r²SCAN DFPT permittivity and Born charges with their ground state (16 atoms, 72 k-points, further k-points of its own for the field's response): 32 s on 16 vCPUs (AMD EPYC).", "Our DFT code, RPA@r²SCAN dielectric matrix at one q-point with its ground state (16 atoms, 4 k-points, 1,109 empty bands, 150 eV screening cutoff): 24 s on 16 vCPUs (AMD EPYC).", "Our DFT code, DD-RSH-CAM single point (16 atoms, 50 k-points): 2.5 min on 16 vCPUs (AMD EPYC).", "Our DFT code, DD-RSH-CAM's screened stand-in single point with band energies (16 atoms, 50 k-points, bands at 4 k-points): 2.3 min on 16 vCPUs (AMD EPYC).", "Our DFT code, r²SCAN single point (16 atoms, 50 k-points): 10 s on 4 vCPUs (AMD EPYC).", "Our DFT code, r²SCAN single point (16 atoms, 160 k-points): 9 s on 16 vCPUs (AMD EPYC).", "Our DFT code, r²SCAN single point with band energies (16 atoms, 50 k-points, bands at 102 k-points): 12 s on 16 vCPUs (AMD EPYC).", "Our DFT code, r²SCAN single point with band energies, 2 runs (16 atoms, 50 k-points): 13 s (bands at 17 k-points) and 16 s (bands at 31 k-points) on 4 vCPUs (AMD EPYC).", "Our DFT code, HSE06 single point with band energies (16 atoms, 50 k-points, bands at 4 k-points): 2.8 min on 16 vCPUs (AMD EPYC).", "Our DFT code, r²SCAN single point with band energies (16 atoms, 72 k-points, bands at 4 k-points): 13 s on 4 vCPUs (AMD EPYC).", "Our DFT code, r²SCAN DFPT Γ-point phonons, permittivity and Born charges with their ground state (16 atoms, 72 k-points, further k-points of its own for the field's response): 65 s on 16 vCPUs (AMD EPYC).", "pydefect, finite-size charge corrections, 8 runs: 3 to 5 s each on 4 vCPUs, summing to 31 s.", "Its runs, timed or not, include those on the perfect crystal, and the semilocal search for the defect's structures."]}}